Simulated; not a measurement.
{"material": "amorphous SiO₂/largely crystalline HfO₂ with an oxide layer of Al", "family": "dipole layers between amorphous silica and largely crystalline hafnia", "design": {"dopant": "Al", "codopant": null, "share": 50}, "added_cations_1e14_per_cm2": {"Al": 7.26}, "method": "Learned potentials made this structure. NEP89 quenched the two films, and PET-MAD relaxed them, and then, with every mass set to 25 u, melted the middle of the stack at 5000 K, held it at 3200 K for 4.5 ps, cooled it to 1400 K in 9 ps and then to 100 K, and relaxed it. r²SCAN at 500 eV (PAW, Γ point, dipole correction) then relaxed it for up to 12 steps, towards 0.12 eV/Å. Atoms tagged 0 stayed where the potentials put them, and those tagged 2 moved as one body. The undoped stacks' and crystalline oxides' values were calculated beforehand in the DFT code, with the same PAW files. A threshold shift is the vacuum step of a blank, which is the same stack with a layer of HfO₂, less this stack's.", "check_against_measurements": "This method missed its check: for six elements, differences between mean shifts were 0.32 V off, where 0.25 was allowed and predicting no change gives 0.44. That supports a large change's direction, and not its size. The other quantities are unchecked. Measured with Al alone, in other stacks: +40 mV for each 10¹⁴/cm² (Suarez-Segovia et al., IEEE Electron Device Letters), and +0.12 V for 0.56 nm of its oxide (Zheng et al., IEEE Transactions on Electron Devices, 2022).", "limits": "There is no silicon channel, gate metal or fixed charge, and the layer was put at the interface by hand. The potentials have no explicit long-range electrostatics. PET-MAD's energies favour large dipoles more than r²SCAN's do, so it probably exaggerates differences between layers. The slab's free faces can set its gap. The melt's height is fixed by an assumed volume for each oxide, which the added thickness mostly repeats.", "note": "This is one small glass. Its step scatters from glass to glass by 0.6 to 1.2 V, depending on the layer, so only the mean of many is a prediction. A state's shares are as the DFT code divides it among the atoms, and another division would give other shares.", "zero_of_the_shifts": "The blank only adds HfO₂ to HfO₂, which should shift nothing, yet its vacuum step lies 0.26 ± 0.05 V from that of the stack with no layer, for an unknown cause. So the zero of these shifts is unsure by about that much, and those from the blank were mostly more negative than the measured ones.", "threshold_shift_of_all_cells_V": {"mean": 0.183, "standard_error": 0.08, "cells": 128, "mean_from_the_stack_with_no_layer": 0.448}, "r2SCAN": {"vacuum_step_hafnia_less_silica_eV": -0.571, "slab_gap_eV": 4.417, "highest_filled_state_shares": {"O": 0.96, "Si": 0.0, "Hf": 0.03, "Al": 0.01}, "lowest_empty_state_shares": {"O": 0.55, "Si": 0.02, "Hf": 0.4, "Al": 0.02}, "threshold_shift_V": -1.051, "largest_force_left_eV_per_angstrom": 0.088, "dopants": {"Al": {"effective_coordination_number": 4.11, "oxygen_bond_angstrom": 1.8, "share_of_its_oxygens_on_Si": 0.36, "share_of_its_oxygens_on_Hf": 0.68}}, "Si_O_Si_bridges": 41, "oxygens_on_one_Si": 13, "O_O_bonds": 0}, "structure_from_the_learned_potentials": {"cell_angstrom": [10.5, 10.5, 28.0], "elements": "O Si O Si O O O Si Si Si Si O O O O O O O Si O O O O O O O O Si Si O O O Si Si Si Si O O O O O Si O Si Si O O Si O O O Si Si Si O O Si O O O O O O O O O O Si Si O O Si O O O O Hf O Hf O Hf O O O O O O O Hf O O O O Hf O Hf Hf Hf Hf Hf O O O O O O O O Hf Hf O O O O O O O O Hf Hf O O Hf O Hf O O Hf O Hf O Hf O O Hf O Hf O Hf Hf O Hf O O Al O Al Al Al Al O O O O O O Al O O O O Al O Al", "tags": "11100011011101111000110011011101001011001111000111100000000100000100000112211211111112122112122122112222121111211122211212222222211211212212112211111111111111111111", "positions_angstrom": [[8.2, 4.796, 11.577], [6.941, 9.542, 18.062], [6.646, 2.4, 9.812], [8.991, 2.382, 6.155], [5.299, 9.043, 7.054], [9.316, 6.219, 5.069], [10.102, 3.112, 10.898], [9.383, 1.649, 10.955], [4.609, 7.704, 7.637], [2.815, 5.198, 10.873], [6.558, 2.017, 11.419], [2.777, 1.62, 10.673], [9.418, 9.768, 7.417], [3.915, 1.604, 13.318], [6.871, 5.544, 9.268], [2.374, 6.713, 10.744], [4.221, 5.142, 9.647], [3.86, 3.095, 7.942], [1.38, 1.75, 6.514], [6.755, 5.609, 5.062], [3.095, 4.734, 12.364], [4.94, 7.549, 9.241], [10.026, 8.776, 5.068], [5.055, 3.831, 5.803], [6.029, 3.417, 12.099], [8.873, 1.105, 9.516], [8.08, 2.36, 7.509], [5.548, 6.179, 9.881], [9.704, 4.697, 11.024], [9.559, 6.628, 14.645], [10.437, 7.407, 7.267], [8.102, 1.772, 11.936], [5.292, 5.45, 5.735], [2.692, 6.386, 6.086], [2.572, 0.767, 9.258], [8.342, 5.941, 8.695], [5.762, 6.036, 11.468], [9.582, 5.386, 9.536], [0.071, 2.704, 6.428], [8.96, 0.892, 5.451], [0.209, 5.573, 11.904], [2.676, 1.206, 12.29], [6.826, 6.403, 15.896], [0.515, 9.585, 10.718], [9.948, 10.167, 5.918], [8.339, 5.241, 7.254], [8.464, 3.611, 5.236], [7.526, 1.539, 8.76], [10.332, 0.406, 11.335], [1.72, 9.976, 9.718], [5.719, 0.668, 11.608], [4.161, 2.634, 6.42], [5.199, 0.071, 7.569], [8.218, 5.172, 5.635], [0.951, 0.298, 5.916], [2.693, 2.35, 5.749], [10.4, 7.28, 5.636], [2.547, 5.174, 7.179], [3.906, 0.121, 8.548], [10.115, 8.636, 9.762], [8.208, 7.57, 8.536], [5.4, 6.366, 7.102], [3.919, 6.022, 5.052], [6.625, 0.3, 8.277], [1.715, 1.569, 8.078], [2.093, 4.258, 9.718], [4.995, 1.237, 6.443], [9.597, 8.398, 8.266], [3.162, 4.442, 8.507], [3.12, 7.67, 6.98], [1.366, 6.71, 5.234], [6.729, 4.883, 12.204], [8.043, 0.213, 18.316], [1.869, 9.771, 22.944], [1.87, 6.273, 22.948], [10.494, 2.698, 19.214], [4.16, 4.689, 18.844], [1.868, 2.77, 22.944], [5.393, 7.928, 15.295], [0.188, 6.28, 19.405], [4.079, 1.426, 18.454], [5.588, 6.361, 19.331], [4.536, 6.188, 14.658], [5.626, 9.641, 19.071], [7.166, 8.342, 14.182], [4.274, 4.523, 20.935], [6.935, 5.465, 13.663], [9.524, 4.529, 20.933], [3.02, 8.022, 22.52], [0.604, 7.994, 17.12], [0.151, 9.7, 19.316], [9.528, 8.021, 20.935], [2.88, 1.386, 16.338], [3.016, 1.021, 22.517], [6.795, 1.024, 21.131], [0.276, 6.307, 16.108], [0.434, 9.771, 21.415], [5.685, 6.273, 21.419], [3.877, 8.091, 18.816], [9.824, 7.904, 18.671], [9.521, 1.028, 20.932], [1.549, 4.523, 21.13], [9.56, 9.775, 22.883], [9.558, 2.775, 22.884], [6.041, 0.466, 14.299], [9.562, 6.273, 22.89], [0.384, 0.478, 16.956], [1.723, 9.766, 14.984], [4.9, 1.974, 15.236], [9.767, 4.563, 18.773], [6.799, 4.524, 21.129], [3.088, 10.091, 12.276], [5.316, 4.935, 17.232], [9.129, 6.263, 17.463], [4.27, 1.022, 20.934], [7.121, 6.272, 22.947], [4.311, 9.774, 22.892], [0.421, 2.65, 15.376], [0.285, 0.846, 14.724], [8.266, 1.023, 22.516], [2.959, 9.886, 18.191], [4.311, 6.27, 22.888], [8.27, 8.022, 22.518], [1.554, 8.022, 21.128], [3.017, 4.52, 22.518], [7.118, 2.775, 22.945], [6.801, 8.021, 21.13], [5.681, 2.774, 21.418], [7.12, 9.771, 22.945], [9.852, 0.865, 18.656], [2.952, 3.204, 18.128], [5.682, 9.772, 21.419], [0.579, 4.577, 17.244], [7.734, 8.109, 18.418], [0.431, 2.773, 21.415], [6.711, 9.439, 16.435], [8.268, 4.523, 22.518], [1.545, 1.022, 21.128], [1.986, 3.432, 16.235], [0.433, 6.274, 21.419], [5.2, 2.838, 19.352], [7.002, 6.024, 17.885], [4.276, 8.028, 20.937], [4.308, 2.772, 22.887], [1.204, 6.989, 12.031], [1.311, 1.444, 13.076], [3.019, 5.561, 13.975], [7.427, 10.016, 14.847], [5.455, 4.822, 15.437], [2.027, 10.303, 16.716], [3.76, 3.784, 15.192], [0.838, 8.699, 12.039], [2.995, 6.339, 18.789], [4.299, 9.044, 14.049], [4.636, 7.865, 17.061], [5.35, 1.293, 17.07], [4.856, 0.025, 13.002], [1.767, 5.268, 15.179], [2.236, 7.177, 13.481], [8.979, 0.185, 14.64], [6.261, 3.307, 15.177], [7.874, 6.712, 14.454], [7.848, 4.37, 18.501], [2.53, 8.945, 13.581]]}, "structure_after_r2SCAN": {"cell_angstrom": [10.5, 10.5, 28.0], "elements": "O Si O Si O O O Si Si Si Si O O O O O O O Si O O O O O O O O Si Si O O O Si Si Si Si O O O O O Si O Si Si O O Si O O O Si Si Si O O Si O O O O O O O O O O Si Si O O Si O O O O Hf O Hf O Hf O O O O O O O Hf O O O O Hf O Hf Hf Hf Hf Hf O O O O O O O O Hf Hf O O O O O O O O Hf Hf O O Hf O Hf O O Hf O Hf O Hf O O Hf O Hf O Hf Hf O Hf O O Al O Al Al Al Al O O O O O O Al O O O O Al O Al", "tags": "11100011011101111000110011011101001011001111000111100000000100000100000112211211111112122112122122112222121111211122211212222222211211212212112211111111111111111111", "positions_angstrom": [[8.22, 4.779, 11.486], [7.055, 9.751, 17.972], [6.659, 2.451, 9.783], [8.991, 2.382, 6.155], [5.299, 9.043, 7.054], [9.316, 6.219, 5.069], [10.132, 3.113, 10.865], [9.386, 1.665, 10.95], [4.609, 7.704, 7.637], [2.806, 5.23, 10.859], [6.568, 2.086, 11.394], [2.835, 1.667, 10.625], [9.418, 9.768, 7.417], [3.953, 1.672, 13.272], [6.863, 5.539, 9.241], [2.349, 6.736, 10.714], [4.22, 5.163, 9.629], [3.86, 3.095, 7.942], [1.38, 1.75, 6.514], [6.755, 5.609, 5.062], [3.131, 4.795, 12.346], [4.942, 7.561, 9.238], [10.026, 8.776, 5.068], [5.055, 3.831, 5.803], [6.045, 3.485, 12.084], [8.866, 1.11, 9.517], [8.08, 2.36, 7.509], [5.554, 6.187, 9.866], [9.743, 4.699, 10.988], [9.701, 6.791, 14.544], [10.437, 7.407, 7.267], [8.103, 1.832, 11.918], [5.292, 5.45, 5.735], [2.692, 6.386, 6.086], [2.58, 0.78, 9.255], [8.342, 5.941, 8.695], [5.792, 6.076, 11.445], [9.61, 5.401, 9.505], [0.071, 2.704, 6.428], [8.96, 0.892, 5.451], [0.237, 5.581, 11.88], [2.729, 1.257, 12.239], [6.973, 6.541, 15.793], [0.502, 9.596, 10.728], [9.948, 10.167, 5.918], [8.339, 5.241, 7.254], [8.464, 3.611, 5.236], [7.524, 1.544, 8.759], [10.284, 0.394, 11.351], [1.707, 10.018, 9.74], [5.732, 0.733, 11.554], [4.161, 2.634, 6.42], [5.199, 0.071, 7.569], [8.218, 5.172, 5.635], [0.951, 0.298, 5.916], [2.693, 2.35, 5.749], [10.4, 7.28, 5.636], [2.547, 5.174, 7.179], [3.906, 0.121, 8.548], [10.126, 8.641, 9.754], [8.208, 7.57, 8.536], [5.4, 6.366, 7.102], [3.919, 6.022, 5.052], [6.625, 0.3, 8.277], [1.715, 1.569, 8.078], [2.094, 4.268, 9.717], [4.995, 1.237, 6.443], [9.597, 8.398, 8.266], [3.162, 4.442, 8.507], [3.12, 7.67, 6.98], [1.366, 6.71, 5.234], [6.784, 4.937, 12.17], [8.157, 0.424, 18.215], [1.964, 9.978, 22.875], [1.965, 6.48, 22.879], [10.585, 2.903, 19.143], [4.281, 4.843, 18.772], [1.962, 2.977, 22.875], [5.528, 8.056, 15.224], [0.281, 6.484, 19.327], [4.231, 1.577, 18.367], [5.678, 6.568, 19.258], [4.675, 6.316, 14.578], [5.75, 9.873, 18.982], [7.287, 8.485, 14.086], [4.369, 4.73, 20.865], [7.084, 5.583, 13.585], [9.618, 4.735, 20.864], [3.114, 8.228, 22.45], [0.726, 8.175, 17.056], [0.251, 9.908, 19.247], [9.622, 8.228, 20.866], [3.02, 1.528, 16.305], [3.111, 1.228, 22.448], [6.89, 1.23, 21.062], [0.374, 6.484, 16.055], [0.528, 9.978, 21.346], [5.779, 6.479, 21.35], [4.02, 8.217, 18.751], [9.936, 8.112, 18.598], [9.615, 1.234, 20.863], [1.644, 4.73, 21.061], [9.655, 9.982, 22.814], [9.653, 2.982, 22.815], [6.122, 0.592, 14.222], [9.657, 6.48, 22.821], [0.515, 0.668, 16.901], [1.84, 9.891, 14.942], [5.011, 2.118, 15.158], [9.85, 4.769, 18.71], [6.894, 4.731, 21.059], [3.136, 10.145, 12.228], [5.433, 5.113, 17.155], [9.23, 6.483, 17.381], [4.365, 1.229, 20.865], [7.216, 6.479, 22.878], [4.406, 9.98, 22.823], [0.588, 2.8, 15.243], [0.388, 0.974, 14.682], [8.36, 1.23, 22.447], [3.105, 10.018, 18.114], [4.406, 6.477, 22.818], [8.365, 8.229, 22.449], [1.649, 8.229, 21.059], [3.111, 4.727, 22.449], [7.212, 2.982, 22.876], [6.896, 8.228, 21.061], [5.775, 2.981, 21.349], [7.215, 9.978, 22.876], [9.955, 1.07, 18.595], [3.072, 3.372, 18.062], [5.777, 9.978, 21.35], [0.622, 4.722, 17.153], [7.838, 8.322, 18.346], [0.526, 2.98, 21.346], [6.84, 9.6, 16.346], [8.363, 4.73, 22.449], [1.64, 1.229, 21.058], [2.081, 3.598, 16.189], [0.528, 6.48, 21.349], [5.314, 3.023, 19.273], [7.098, 6.256, 17.802], [4.371, 8.235, 20.868], [4.402, 2.979, 22.818], [1.228, 7.012, 12.053], [1.346, 1.496, 12.979], [3.153, 5.627, 13.966], [7.526, 10.158, 14.756], [5.59, 4.966, 15.374], [2.148, 10.452, 16.672], [3.854, 3.936, 15.088], [0.847, 8.717, 12.041], [3.108, 6.498, 18.68], [4.376, 9.148, 14.012], [4.855, 7.99, 17.018], [5.51, 1.474, 16.989], [4.906, 0.102, 12.969], [1.903, 5.449, 15.195], [2.343, 7.248, 13.433], [9.076, 0.338, 14.595], [6.374, 3.448, 15.095], [8.009, 6.856, 14.348], [7.924, 4.625, 18.467], [2.609, 9.016, 13.549]]}, "run_times": ["melt and quench of 2 cells with the learned potential PET-MAD, 64 runs (164 atoms): 2,243 to 5,578 s each on 4 vCPUs (AMD EPYC, Intel Xeon).", "r²SCAN relaxation, 128 runs (164 atoms): 92 to 671 s each on 16 vCPUs (AMD EPYC, Intel Xeon).", "HSE06 single point, 4 runs (164 atoms): 344 to 856 s each on 16 vCPUs (AMD EPYC, Intel Xeon)."]}